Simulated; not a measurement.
{"step": "BH3* + Cl* → BH2* + HCl*", "covered_by": "Cl*, 6 in the cell, or 5.9 a nm²", "face": "Ru(0001)", "about": "Part of a network of reactions for the thermal atomic layer deposition of Ru on itself. The slab was cut from the crystal at rev-vdW-DF2's lattice (a = 2.711, c = 4.276 Å), and is 6.4 Å thick, with its lowest 50% of atoms held. In rev-vdW-DF2's tests of this slab with Cl, CO and an adatom, a finer k-mesh than the energies' moved an energy of adsorption by up to 0.01 eV (0.5%), a wider cell (where the site was the same) by 0.01 eV (0.6%), and more held layers by 0.07 eV (3.3%), where the percentages are of those energies' mean size.", "method": "Plane-wave PAW DFT in our DFT code. rev-vdW-DF2 made the structures and vibrations, from starts that learned potentials proposed, and r²SCAN+rVV10, optB88-vdW and RPBE are single points on those structures. optB88-vdW is close kin to rev-vdW-DF2, so their agreement shows little. RPBE has no dispersion, so it binds large fragments too weakly, to the slab and to each other. A star marks what is adsorbed. Energies are electronic, with no zero-point energy unless they say so. PET-MAD ran with D3 dispersion. The slab is Ru64, with its lowest 32 atoms held, in a cell of 1.02 nm² by 22.5 Å, with a dipole correction. Its k-mesh is 2×2 shifted for structures and 3×3 shifted for energies, which are extrapolated from a Gaussian smearing of 0.2 eV. Each energy had a search for lower electronic states. rev-vdW-DF2's also tested for a magnet, and the other methods have spin only where it found one. In a bond or a structure the slab's atoms are marked (s) and the layer's (l), and z is from the slab's highest atom under the layer alone. Atoms count as bonded within 1.22 times the sum of their covalent radii plus 0.1 Å, and hollows of different stacking aren't told apart. Wavenumbers are with the slab held still, so by the reduced mass the stretch of a bond to one of its atoms is too low, by up to about half where that atom is much the lighter. The layer is held still too, so the stretch of a heavy atom's bond to one of its light atoms can be several times too low. The layer's copies are spectators, and whatever the equation names is added to them. Every structure has that same count, which stay whole on the slab but are arranged anew, and its energy is taken against the layer alone, as its own search arranged it, which needn't be the lowest way. What is added can squeeze the spectators into the rest of a small cell, which can cost more than on a wide face at this coverage. Only a metal atom that is added, bare or in a complex, may bond to spectators, and not if one of its ligands is their like. Any other bond to one counts as another species, and so as another step. Whether such a layer would form, or last at a process's temperature, isn't tested here. Each reactant and product is at its lowest found, in a cell of its own with the whole layer.", "the_layer_alone_in_rev-vdW-DF2": {"copies_by_their_bonds": {"Cl to 3 Ru": 4, "Cl to 2 Ru": 2}}, "search": "The learned potential PET-MAD began 18 scans and 40 guesses with the bonds half made, tried tops in 96 further arrangements of the spectators, and refined the lowest. DFT tried 2 of its lowest paths, and a lower one may exist. Moves between sites, of the spectators too, are taken to be faster than the step.", "known_errors": ["Against 15 barriers of small molecules on Ru, Rh, Ir and NiAl, derived from measurements (three are those of functionals that match molecular beams, one of them RPBE), the mean absolute error was 0.41 eV (46% of the mean size) in rev-vdW-DF2, 0.50 (55%) in r²SCAN+rVV10, 0.35 (39%) in optB88-vdW and 0.16 (18%) in RPBE. On average rev-vdW-DF2 put the 7 from the gas 0.56 eV (77%) too low, the 5 splittings on the surface 0.29 eV (31%) too low and the 3 recombinations 0.28 eV (22%) too high. In rev-vdW-DF2, 29 differences between them of over 0.2 eV (0.87 on average) were 58% off, and 86% had the right sign. So rev-vdW-DF2 missed our pass mark (0.2 eV and 25%, with differences under 50% off and 85% right in sign). RPBE met it. Trends between faces are barely tested. No measured case had a halogen, a precursor or a large ligand, or was on Mo or a silicide.", "That check is of clean faces. Among spectators only two values were checked, water's binding among O on Ru and CO's barrier to burning among O on Rh (with 0.44 of a layer, against the measured 0.5), and the mean absolute error was 0.18 eV (20% of the mean size) in rev-vdW-DF2, 0.33 (37%) in r²SCAN+rVV10, 0.18 (21%) in optB88-vdW and 0.27 (30%) in RPBE. These are too few for a pass.", "A lower arrangement may exist. A fragment that is no step's reactant has seldom had such a start.", "Of 161 random states and tops on covered faces, a search twice as long from another seed found one lower by over 0.1 eV for 29 (18%), by 1.12 eV at most, and only a higher one for 25. It found one for 1 of the 2 that had none.", "In 14 random cases with no spin in the narrower cells, VASP's r²SCAN+rVV10 gave the saddles' heights over their two ends within 0.008 eV of this program's on average (1.0% of their mean size), and 0.04 eV at worst."], "outcome": "The top is a saddle that was converged on DFT's forces, with a negative curvature along its mode. DFT relaxations from its two sides gave the structures before and after it. Those could stop at 0.05 eV/Å, so either may be a shelf and no true minimum.", "top_above_the_reactants_eV": {"covered": {"rev-vdW-DF2": 1.72, "r²SCAN+rVV10": 1.75, "optB88-vdW": 1.81, "RPBE": 1.84, "range": "0.12 eV, 7% of their mean size (0.09 eV without RPBE)"}}, "top_above_the_products_eV": {"covered": {"rev-vdW-DF2": 1.0, "r²SCAN+rVV10": 1.03, "optB88-vdW": 1.1, "RPBE": 1.24, "range": "0.24 eV, 22% of their mean size (0.10 eV without RPBE)"}}, "reaction_energy_eV": {"covered": {"rev-vdW-DF2": 0.72, "r²SCAN+rVV10": 0.72, "optB88-vdW": 0.71, "RPBE": 0.6, "range": "0.12 eV, 17% of their mean size (0.01 eV without RPBE)", "signs": "agree"}}, "rates": {"about": "By transition-state theory, at kT/h over the highest in free energy of the top and the two sides, with no tunnelling, diffusion or count of equivalent paths. Where two fragments meet, a constant is per site, and is to be multiplied by both coverages. The adsorbate's atoms vibrate harmonically on a rigid slab, with imaginary modes and those under 50 cm⁻¹ raised to that, which understates the entropy of what is loosely bound. They leave out the layer's own vibrations and the entropy of its arrangements.", "°C": [200, 300, 400], "forward": {"rev-vdW-DF2_zero_point_change_to_the_top_eV": -0.11, "rev-vdW-DF2_prefactor_over_the_top_at_300_°C_per_s": "5.6e+12", "log10_rate_constant_per_s": {"rev-vdW-DF2": [-4.5, -1.4, 0.7], "r²SCAN+rVV10": [-4.8, -1.7, 0.5], "optB88-vdW": [-5.5, -2.3, 0.0], "RPBE": [-5.8, -2.5, -0.2], "range": [1.3, 1.1, 0.9], "range_without_RPBE": [1.0, 0.9, 0.7]}}, "backward": {"rev-vdW-DF2_zero_point_change_to_the_top_eV": -0.07, "rev-vdW-DF2_prefactor_over_the_top_at_300_°C_per_s": "2.1e+12", "log10_rate_constant_per_s": {"rev-vdW-DF2": [2.4, 4.1, 5.4], "r²SCAN+rVV10": [2.0, 3.9, 5.1], "optB88-vdW": [1.3, 3.2, 4.6], "RPBE": [-0.2, 2.0, 3.5], "range": [2.6, 2.1, 1.9], "range_without_RPBE": [1.1, 0.9, 0.8]}}}, "in_rev-vdW-DF2": {"apart": {"BH3*": "B to 3 Ru; H to 1 Ru (×2)", "Cl*": "Cl to 2 Ru", "BH2*": "B to 3 Ru; H to 1 Ru", "HCl*": "Cl to 1 Ru"}, "along_the_path": {"before": {"eV_against_the_top_on_the_structures_mesh": -1.12, "parting_B1–H2_Å": 1.34, "forming_H2–Cl5_Å": 3.79, "bonded": "B to 3 Ru; H to 1 Ru (×2); Cl to 2 Ru"}, "top": {"eV_against_the_top_on_the_structures_mesh": 0.0, "parting_B1–H2_Å": 1.63, "forming_H2–Cl5_Å": 2.0, "bonded": "B to 3 Ru; H to 1 Ru; Cl to 1 Ru"}, "after": {"eV_against_the_top_on_the_structures_mesh": -0.5, "parting_B1–H2_Å": 2.77, "forming_H2–Cl5_Å": 1.31, "bonded": "B to 3 Ru; H to 1 Ru; Cl to 1 Ru"}}, "at_the_top": {"bonds_to_the_slab_Å": {"B1–Ru(s)": [2.1, 2.1, 2.13], "H4–Ru(s)": [1.82], "Cl5–Ru(s)": [2.38]}, "own_bonds_Å": {"B1–H3": 1.41, "H2–H3": 0.87, "B1–H4": 1.33}, "bader_charge_e": -0.28, "bader_charges_e": {"B1": 0.59, "H2": 0.26, "H3": -0.28, "H4": -0.38, "Cl5": -0.47}, "work_function_eV": {"the_layer_alone": 5.26, "with_it": 5.19}, "wavenumbers_cm-1": "353i 137 138 248 407 412 477 516 575 581 656 1123 1364 1726 2634", "to_the_nearest_spectators_Å": ["Cl5–Cl(l) 3.19", "Cl5–Cl(l) 3.20", "H4–Cl(l) 3.80"], "structure_Å": "B1 0.00 0.00 1.40; H2 0.01 -1.20 2.49; H3 0.00 -0.37 2.76; H4 0.00 1.27 1.81; Cl5 0.03 -3.20 2.42; Ru(s) 1.42 -0.78 0.07; Ru(s) 0.00 1.62 0.03; Ru(s) -1.42 -0.78 0.08; Ru(s) 0.00 -3.12 0.05; Cl(l) -2.72 -1.66 1.94; Cl(l) 2.77 -1.61 1.92; Cl(l) 0.06 5.06 2.02"}}, "notes": ["On the clean face's lowest proposed path DFT found no saddle, as it only rises towards the products, so there is no top to compare."], "run_times": ["a search for a fragment's layers with the learned potential PET-MAD (77 atoms): 969 s on 16 vCPUs (AMD EPYC).", "anneals by molecular dynamics, and relaxations with a learned potential, and not DFT (70 atoms): 92 s on one shared H100.", "relaxations with a learned potential, and not DFT (70 atoms): 1 s on one shared H100.", "rev-vdW-DF2 relaxation of a slab in our DFT code, 4 runs (70 atoms): 33 to 39 s each on 16 vCPUs (AMD EPYC).", "rev-vdW-DF2 single point on a slab in our DFT code, with a search for lower electronic states, 3 runs (70 to 75 atoms): 41 to 251 s each on 16 vCPUs (AMD EPYC, Intel Xeon).", "a search for a fragment's poses with the learned potential PET-MAD (68 atoms): 91 s on 16 vCPUs (AMD EPYC).", "a search for a step's saddles with the learned potential PET-MAD, 2 runs (69 to 75 atoms): 1,363 to 4,272 s each on 16 vCPUs (AMD EPYC, Intel Xeon).", "a search for a fragment's poses among spectators with the learned potential PET-MAD (74 atoms): 238 s on 16 vCPUs (AMD EPYC).", "rev-vdW-DF2 search for a saddle and its ends in our DFT code, with the learned potential PET-MAD choosing the steps (75 atoms): 913 s on 16 vCPUs (AMD EPYC).", "r²SCAN+rVV10 single point on a slab in our DFT code, with a search for lower electronic states, 2 runs (70 to 75 atoms): 159 to 244 s each on 16 vCPUs (Intel Xeon).", "optB88-vdW single point on a slab in our DFT code, with a search for lower electronic states, 2 runs (70 to 75 atoms): 43 to 49 s each on 16 vCPUs (AMD EPYC).", "RPBE single point on a slab in our DFT code, with a search for lower electronic states, 2 runs (70 to 75 atoms): 26 to 42 s each on 16 vCPUs (AMD EPYC).", "rev-vdW-DF2 force constants of an adsorbate by finite differences in our DFT code (75 atoms): 880 s on 16 vCPUs (Intel Xeon)."]}